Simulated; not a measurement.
{"material": "A free film of antipolar orthorhombic (Pbca) HfO2 with (201) faces, 8 layers of cations thick, at its crystal's own lattice, bare", "series": ["A free film of HfO2, about 1.5 nm thick, at its crystal's own lattice, bare. What changes is the phase and its face.", "A free film of HfO2 with faces that come from the fluorite cube's {110}, 8 layers of cations thick, at its crystal's own lattice, bare. What changes is the phase and its face.", "A free film of a compound in the phase antipolar orthorhombic (Pbca) with (201) faces, 8 layers of cations thick, at its crystal's own lattice, bare. What changes is the compound.", "A free film of antipolar orthorhombic (Pbca) HfO2 with (201) faces, at its crystal's own lattice, bare. What changes is the thickness.", "A free film of antipolar orthorhombic (Pbca) HfO2 with (201) faces, 8 layers of cations thick, at its crystal's own lattice, with both faces ended alike. What changes is the ending."], "method": "Plane-wave PAW DFT in VASP 6.6.1, with static nuclei and a 600 eV cutoff, on a neutral periodic film of Hf32O64 with 14 Å of vacuum and a dipole correction. It was cut from the crystal's r²SCAN+rVV10 structure (indexed on a cell of 9.976, 5.215 and 5.042 Å at 90.0°, 90.0° and 90.0°), with a face of 5.215 × 14.184 Å at 90.0°. Energies are on a 2×1 k-mesh that is shifted off Γ. Levels are on a 2×2 one with Γ, which can miss a band's edge, and so are HSE06's energies, as differences from r²SCAN+rVV10's. One-shot HSE06 is HSE06's energy and levels on r²SCAN+rVV10's orbitals, without self-consistency. There is no vibrational energy, substrate or electrode. The learned potential PET-MAD, with an electrostatic term of ours, relaxed 2815 arrangements of a face on 5 cuts of the crystal, with the inside held, and then 102 whole films. It also relaxed 8 starts made from the forms that like films take at another thickness or strain, in a smaller cell or in a like compound. With steps from PET-MAD, r²SCAN+rVV10 relaxed 3 structures, and this is the lowest that keeps the phase. The others ended +0.32 and +0.59 eV from it. No larger cell was searched, and no other phase unless this film or a like one fell into it. Every atom was free, with no symmetry. The other functionals' values are single points on that structure and on its crystal's. By our own marks, a film keeps its phase if at most a twentieth of its middle layers' bonds break, as few are new, and as vectors they lie within 0.35 Å of the crystal's on average. A bond that moves by over 1.2 Å counts as broken.", "known_errors": ["r²SCAN+rVV10's bare surface energies, as means over Wulff shapes, against 17 measured on oxides, nearly all by calorimetry on powders: 28% off on average (our mark is 25%), and 7 are too large in size; the changes between them are 79% off (mark 50%), and 37 of 49 go the right way. This missed our marks. The measurements disagree too: monoclinic ZrO2 has 3.45 J/m² by its heat of solution (Radha et al., 2009), and 1.93 by that of adsorbing water (Drazin and Castro, 2015).", "r²SCAN+rVV10's shifts of the outer atoms, against 18 from diffraction on TiO2, Al2O3, MgO and ZnO: 64% off on average (our mark is 40%), and 12 are too large in size; 16 of 18 have the right sign. This missed our marks.", "The crystals' ionisation energies in HSE06, one-shot or self-consistent, against 9 from photoemission on oxides and GaN: 7% off on average (our mark is 10%), and 3 are too large in size; the changes between them are 71% off (mark 50%), and 24 of 27 go the right way. This missed our marks.", "A search with twice the effort, from another seed, found a lower form, by over 0.02 J/m², in 0 of 40 bare films that keep their phase. The largest gain was 0.00 J/m², or 0% of their mean surface energy.", "The records give the forms so found, but a film with no such start may have missed as much.", "In PBEsol, Quantum ESPRESSO's energies for each area differ from VASP's by 1.1% on average, in 82 of our bare films.", "On average over the 348 of our bare HfO2 films that had both, one-shot HSE06 differs from self-consistent HSE06 by 0.3% in the energy for each area, +0.05 eV (+0.6%) in the ionisation energy and +0.13 eV (+2.5%) in the gap.", "Another code, our DFT code, with its own PAW files, puts the polar, antipolar and tetragonal crystals' r²SCAN+rVV10 energies over the monoclinic's within 2.1 meV per cation of VASP's, and within 3.5%."], "thickness_at_the_crystal's_density_nm": 1.42, "r²SCAN+rVV10_phase": "Of the 162 bonds that its middle has as cut, it has broken 0, and it has made 0 new. As vectors they lie 0.20 Å from the crystal's. The coordination there is 6.8. So it keeps its phase.", "energies": {"about": "The film's energy over that of its crystal, for the area of its two faces, so it's their mean.", "surface_energy_J_per_m2": {"r²SCAN+rVV10": 1.99, "r²SCAN": 1.734, "PBEsol": 1.61, "LDA": 1.853, "one-shot HSE06": 1.597, "spread_as_percent_of_the_main_value": 20}, "the_compound's_usual_phase": "monoclinic (P2₁/c)", "the_film's_energy_over_that_phase's_crystal_meV_per_cation": {"r²SCAN+rVV10": 598.2, "r²SCAN": 544.4, "PBEsol": 507.0, "LDA": 563.6, "one-shot HSE06": 517.8}, "its_own_crystal's_part_of_that_meV_per_cation": {"r²SCAN+rVV10": 24.0, "r²SCAN": 44.1, "PBEsol": 42.3, "LDA": 28.9, "one-shot HSE06": 56.9}}, "r²SCAN+rVV10_stress": {"about": "The film's stress beyond its crystal's, as the mean of its two faces. It's positive where a face would shrink, and x is along the cell's first axis.", "surface_stress_N_per_m": {"xx": -1.14, "yy": 7.72, "xy": 0.0}}, "levels_eV": {"the_top's_vacuum_over_the_bottom's": {"r²SCAN+rVV10": 0.0, "r²SCAN": 0.0, "PBEsol": 0.0, "LDA": 0.0}, "about_the_edges": "Against the vacuum beside each face. The film's own edges are its last filled and first empty levels, wherever in the film they lie. The crystal's edges are those of the bulk, placed by the mean potential at the middle layers' cations, so they leave out surface states and confinement.", "the_film's_own_edges": {"r²SCAN+rVV10": {"top": {"ionisation_energy": 6.11, "electron_affinity": 1.88}, "bottom": {"ionisation_energy": 6.11, "electron_affinity": 1.88}, "gap": 4.23}, "one-shot HSE06": {"top": {"ionisation_energy": 6.83, "electron_affinity": 1.56}, "bottom": {"ionisation_energy": 6.83, "electron_affinity": 1.56}, "gap": 5.27}}, "the_crystal's_edges": {"r²SCAN+rVV10": {"top": {"ionisation_energy": 6.53, "electron_affinity": 1.63}, "bottom": {"ionisation_energy": 6.52, "electron_affinity": 1.63}, "gap": 4.9}, "one-shot HSE06": {"top": {"ionisation_energy": 7.28, "electron_affinity": 1.14}, "bottom": {"ionisation_energy": 7.28, "electron_affinity": 1.13}, "gap": 6.15}}}, "r²SCAN+rVV10_structure": {"about": "Coordinations are Hoppe's effective ones, with their weighted bond lengths. An anion's charge is Bader's, with its hydrogens'. A face's anions are those down to 1.2 Å under its outer layer of cations.", "space_group_within_0.05_A": "P2_1", "its_cut_leaves_two_like_faces": true, "the_crystal": {"coordination": 6.9, "bond_A": 2.132, "bader_charge_e": 2.66, "anions": ["8 O on 3 cations at 2.10 Å, -1.33 e", "8 O on 4 cations at 2.17 Å, -1.34 e"]}, "layers_of_cations_from_the_top": {"coordination": [4.9, 6.6, 6.9, 6.8, 6.8, 6.9, 6.6, 4.9], "bond_A": [2.049, 2.135, 2.149, 2.133, 2.133, 2.149, 2.135, 2.049], "bader_charge_e": [2.58, 2.65, 2.66, 2.66, 2.66, 2.66, 2.65, 2.58]}, "spacings_between_them_A": [1.679, 1.764, 1.781, 1.75, 1.781, 1.764, 1.679], "their_changes_from_the_crystal's_percent": [-5.3, -0.5, 0.4, -1.3, 0.4, -0.5, -5.3], "each_face's_anions_and_any_foreign_ones_inside": {"top": ["2 O on 2 cations at 2.05 Å, -1.32 e", "6 O on 3 cations at 2.12 Å, -1.31 e"], "bottom": ["2 O on 2 cations at 2.05 Å, -1.32 e", "6 O on 3 cations at 2.12 Å, -1.31 e"]}, "cell_A": [[5.215, 0.0, 0.0], [0.0, 14.184, 0.0], [0.0, 0.0, 27.9]], "fractional_positions": {"O": "0.9919 0.7827 0.7487; 0.9795 0.2811 0.7472; 0.2463 0.5173 0.7344; 0.2406 0.0168 0.7309; 0.7649 0.5375 0.7209; 0.7694 0.0353 0.7201; 0.3988 0.6724 0.6960; 0.3768 0.1655 0.6872; 0.2716 0.3797 0.6718; 0.2828 0.8804 0.6678; 0.8983 0.7124 0.6621; 0.8632 0.1920 0.6617; 0.7639 0.3990 0.6603; 0.7560 0.8969 0.6594; 0.1027 0.5489 0.6439; 0.1280 0.0292 0.6257; 0.5899 0.6144 0.6148; 0.6254 0.0660 0.6036; 0.2562 0.2548 0.6015; 0.2394 0.7581 0.5988; 0.4064 0.4444 0.5890; 0.7460 0.2812 0.5882; 0.7532 0.7853 0.5846; 0.8930 0.4991 0.5615; 0.3716 0.9056 0.5579; 0.8794 0.9490 0.5383; 0.2391 0.1293 0.5376; 0.2554 0.6300 0.5372; 0.1205 0.3361 0.5268; 0.7581 0.1527 0.5267; 0.7451 0.6533 0.5248; 0.6166 0.3786 0.5032; 0.1166 0.7799 0.4969; 0.2451 0.5052 0.4753; 0.2582 0.0057 0.4732; 0.6204 0.8224 0.4732; 0.7553 0.5286 0.4628; 0.7391 0.0291 0.4623; 0.3794 0.2095 0.4617; 0.8716 0.2529 0.4421; 0.3930 0.6594 0.4385; 0.2532 0.3732 0.4155; 0.2461 0.8772 0.4118; 0.9064 0.7141 0.4110; 0.7394 0.4005 0.4013; 0.7562 0.9036 0.3984; 0.1254 0.0924 0.3964; 0.0900 0.5441 0.3852; 0.6280 0.1293 0.3743; 0.6027 0.6096 0.3562; 0.2560 0.2616 0.3407; 0.2639 0.7595 0.3397; 0.3634 0.9664 0.3383; 0.3984 0.4461 0.3379; 0.7829 0.2781 0.3323; 0.7717 0.7788 0.3282; 0.8769 0.9929 0.3128; 0.8989 0.4861 0.3040; 0.2695 0.1232 0.2799; 0.2650 0.6209 0.2791; 0.7407 0.1417 0.2692; 0.7465 0.6412 0.2656; 0.4796 0.8773 0.2528; 0.4918 0.3758 0.2513", "Hf": "0.0329 0.1492 0.7199; 0.9963 0.4161 0.7196; 0.0372 0.6488 0.7182; 0.0010 0.9079 0.7166; 0.4826 0.0179 0.6685; 0.4744 0.5225 0.6669; 0.5352 0.2767 0.6503; 0.5379 0.7640 0.6480; 0.0480 0.3954 0.5988; 0.0395 0.8905 0.5974; 0.9635 0.6428 0.5925; 0.9643 0.1450 0.5921; 0.4639 0.2640 0.5327; 0.4644 0.7602 0.5318; 0.5326 0.5214 0.5308; 0.5316 0.0231 0.5301; 0.0316 0.1354 0.4698; 0.0326 0.6371 0.4693; 0.9643 0.3983 0.4682; 0.9639 0.8944 0.4672; 0.4643 0.0134 0.4079; 0.4635 0.5158 0.4075; 0.5395 0.2680 0.4026; 0.5479 0.7630 0.4012; 0.0380 0.3945 0.3521; 0.0352 0.8818 0.3497; 0.9745 0.6359 0.3331; 0.9827 0.1406 0.3315; 0.5010 0.2506 0.2835; 0.5373 0.5096 0.2818; 0.4964 0.7424 0.2804; 0.5330 0.0092 0.2801"}}, "run_times": ["a crystal's r²SCAN+rVV10 relaxation in VASP, with steps from PET-MAD, 3 runs (12 to 24 atoms): 415 to 482 s each on 16 vCPUs (AMD EPYC).", "a search of the faces with the learned potential PET-MAD, 6 runs (96 atoms): 369 to 1,478 s each on 16 vCPUs (AMD EPYC, Intel Xeon).", "a film's r²SCAN+rVV10 relaxation in VASP, with steps from PET-MAD, 3 runs (96 atoms): 1,021 to 1,340 s each on 32 vCPUs (AMD EPYC).", "relaxations with the learned potential PET-MAD, 3 runs (96 atoms): 47 to 146 s each on 8 vCPUs (AMD EPYC).", "a film's single points in VASP, in r²SCAN+rVV10, r²SCAN, PBEsol and the LDA, with Bader's charges by critic2 (96 atoms): 2,401 s on 32 vCPUs (AMD EPYC).", "a film's one-shot HSE06 single point in VASP, after one in r²SCAN+rVV10 (96 atoms): 3,210 s on 32 vCPUs (AMD EPYC).", "a crystal's single points in VASP, in r²SCAN+rVV10, r²SCAN, PBEsol and the LDA, with Bader's charges by critic2, 3 runs (12 to 24 atoms): 176 to 378 s each on 16 vCPUs (AMD EPYC).", "a crystal's one-shot HSE06 single point in VASP, after one in r²SCAN+rVV10, 2 runs (24 atoms): 238 to 695 s each on 16 vCPUs (AMD EPYC).", "a crystal's one-shot HSE06 single point in VASP, after one in r²SCAN+rVV10 (12 atoms): 135 s on 8 vCPUs (AMD EPYC).", "a crystal's r²SCAN+rVV10 relaxation in VASP, with steps from PET-MAD, 6 runs (12 atoms): 264 to 519 s each on 8 vCPUs (AMD EPYC)."]}